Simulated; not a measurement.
{"formula": "MgCuZn", "space_group": "Imma", "property": "relaxed structure and formation energy", "method": {"name": "r²SCAN", "program": "dft", "known_error": "On alloys and other crystals with few anions or none in our tests, it missed measured formation enthalpies by 0.05 eV per atom and volumes by 1.5% on average. Its competing phases and elements may have used one too. Put on one zero, their energies agreed within 0.13 meV per atom in nine of ten, but about one magnetic run in fifty ended in another state."}, "notes": ["A learned potential took the relaxation's first steps, and DFT finished it. No distortion of lower symmetry was looked for, except any that an order of spins or orbitals brings, so the crystal may be unstable against one.", "The hull is built from a list of measured and predicted phases of these elements, in the same method. Most of those were relaxed by a learned potential and then loosely by DFT, which in a few left the potential's cell as it was.", "In our tests the cohesive energies of 22 transition metals missed by 0.4 eV per atom on average, and a compound carries its elements' errors in proportion.", "The states at the Fermi level are averaged over about 0.1 eV.", "The formation energy is relative to hcp Mg, fcc Cu and hcp Zn.", "Our list of phases has no other structure of this formula, so none was compared.", "The relaxed crystal is itself among the listed phases, one from the Materials Project."], "structure": {"cell": {"a": 5.007, "b": 5.054, "c": 7.041}, "sites": [["Mg", "4e", 0, 0.25, 0.628], ["Cu", "4a", 0, 0, 0], ["Zn", "4c", 0.25, 0.25, 0.25]], "relaxed_in": "r²SCAN", "before_relaxation": {"source": "a calculated one from the Materials Project", "space_group": "Imma", "cell": {"a": 4.995, "b": 5.056, "c": 7.059}, "sites": [["Mg", "4e", 0, 0.25, 0.6268], ["Cu", "4a", 0, 0, 0], ["Zn", "4c", 0.25, 0.25, 0.25]]}}, "values": {"formation_energy_eV_per_atom": -0.209, "energy_above_hull_meV_per_atom": 0, "cohesive_energy_eV_per_atom": 2.57, "band_gap_eV": 0.0, "states_at_fermi_level_per_eV_per_atom": 0.23, "unenhanced_sommerfeld_coefficient_mJ_per_K2_per_mol_of_atoms": 0.55, "density_g_per_cm3": 5.71, "volume_Å3_per_atom": 14.85, "magnetic_order": "none", "dimensions_of_bonding": 3, "is_polar": false, "nearest_neighbours_Å": {"Cu–Zn": 2.5, "Mg–Cu": 2.91}, "neighbours": {"Mg": "6 Cu (2 at 2.91 and 4 at 2.95 Å), 6 Zn (2 at 2.94 and 4 at 2.95 Å) and 4 Mg (2 at 3.04 and 2 at 3.10 Å)", "Cu": "4 Zn at 2.50 Å, 2 Cu at 2.53 Å and 6 Mg (2 at 2.91 and 4 at 2.95 Å) [icosahedron]", "Zn": "4 Cu at 2.50 Å, 2 Zn at 2.50 Å and 6 Mg (2 at 2.94 and 4 at 2.95 Å) [icosahedron]"}, "lowest_mixture_of_other_formulas": [{"formula": "Mg3Cu4Zn2", "space_group": "C2/m", "share_of_atoms": 0.6, "formation_energy_eV_per_atom": -0.185, "structure_is_by_analogy": true}, {"formula": "Mg2CuZn3", "space_group": "R-3m", "share_of_atoms": 0.4, "formation_energy_eV_per_atom": -0.198, "structure_is_from": "Alexandria"}], "energy_above_that_mixture_meV_per_atom": -19}, "notes_on_the_results": {"notes": ["No lower state came from starting with parallel or opposed spins."]}, "run_times": {"relaxation_and_ground_state": ["The learned potential PET-MAD, first guess at the structure, which DFT may not use (6 atoms): 9 s on 4 vCPUs (Intel Xeon).", "r²SCAN single point, 11 runs: from 8 s (6 atoms, 7×7×7 k-mesh, light settings) to 19 s (12 atoms, 192 k-points, spin-polarised, light settings) on 4 vCPUs (AMD EPYC), summing to 2.3 min.", "r²SCAN single point, 2 runs (12 atoms, 192 k-points, spin-polarised, light settings): 10 to 16 s each on 16 vCPUs (AMD EPYC).", "r²SCAN relaxation (6 atoms, 432 k-points, 5 steps): 16 s on 4 vCPUs (AMD EPYC).", "r²SCAN relaxation (6 atoms, 10×10×10 k-mesh, 4 steps): 11 s on 16 vCPUs (AMD EPYC).", "r²SCAN single point with band energies (6 atoms, 8×8×8 k-mesh, bands at 371 k-points): 9 s on 16 vCPUs (AMD EPYC).", "Together these used 23 vCPU-minutes."]}}